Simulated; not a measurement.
{"formula": "Li2PbIrBr8", "space_group": "P2/m", "property": "relaxed structure and formation energy", "method": {"name": "r²SCAN+rVV10", "program": "our DFT code", "known_error": "On layered crystals in our tests, it missed measured formation enthalpies by 0.08 eV per atom and volumes by 1.9% on average. Its competing phases and elements may have used any of our builds. Put on one zero, their energies agreed within 0.13 meV per atom in nine of ten, but about one magnetic run in fifty ended in another state."}, "notes": ["DFT took every step of the relaxation. No distortion of lower symmetry was looked for, except any that an order of spins or orbitals brings, so the crystal may be unstable against one.", "The values with spin–orbit coupling rest on a further run, with no atom moved. All the others leave it out. In our tests on six compounds, our DFT code and VASP differed by 0.01 eV per atom on average in the coupling's effect on the formation energy.", "The hull is built from a list of measured and predicted phases of these elements, in the same method. Most of those were relaxed by a learned potential and then loosely by DFT, which in a few left the potential's cell as it was.", "In our tests the cohesive energies of 22 transition metals missed by 0.4 eV per atom on average, and a compound carries its elements' errors in proportion.", "Without spin–orbit coupling, which lowers free atoms of Tl, Pb, Bi and Po, the cohesive energy is too high.", "The states at the Fermi level are averaged over about 0.1 eV.", "A label such as Br1 counts that element's sites, in the structure's order.", "The formation energy is relative to bcc Li, fcc Pb, fcc Ir and solid Br₂.", "Our list of phases has no other structure of this formula, so none was compared."], "caution": "Some of these results are doubtful; see the notes after them.", "structure": {"cell": {"a": 6.023, "b": 8.092, "c": 6.578, "beta": 95.1}, "sites": [["Li", "2i", 0, 0.2471, 0], ["Pb", "1c", 0, 0, 0.5], ["Ir", "1f", 0, 0.5, 0.5], ["Br", "2m", 0.269, 0, 0.1569], ["Br", "2n", 0.2284, 0.5, 0.2016], ["Br", "4o", 0.2481, 0.2872, 0.6733]], "relaxed_in": "r²SCAN+rVV10", "before_relaxation": {"source": "a calculated one from the Alexandria database", "space_group": "P2/m", "cell": {"a": 6.477, "b": 8.279, "c": 6.718, "beta": 96.16}, "sites": [["Li", "2i", 0, 0.24, 0], ["Pb", "1c", 0, 0, 0.5], ["Ir", "1f", 0, 0.5, 0.5], ["Br", "2m", 0.2499, 0, 0.1585], ["Br", "2n", 0.2119, 0.5, 0.2098], ["Br", "4o", 0.2321, 0.2902, 0.6767]]}}, "values": {"formation_energy_eV_per_atom": -0.931, "energy_above_hull_meV_per_atom": 40, "cohesive_energy_eV_per_atom": 3.08, "band_gap_eV": 0.0, "states_at_fermi_level_per_eV_per_atom": 0.42, "unenhanced_sommerfeld_coefficient_mJ_per_K2_per_mol_of_atoms": 0.99, "density_g_per_cm3": 5.47, "volume_Å3_per_atom": 26.61, "magnetic_order": "none", "formation_energy_with_spin_orbit_eV_per_atom": -0.915, "band_gap_with_spin_orbit_eV": 0.0, "states_at_fermi_level_with_spin_orbit_per_eV_per_atom": 0.43, "dimensions_of_bonding": 2, "is_polar": false, "nearest_neighbours_Å": {"Ir–Br": 2.49, "Li–Br": 2.72, "Pb–Br": 2.89}, "neighbours": {"Li": "6 Br (2 at 2.72 and 4 at 2.74 Å) [LiBr₆ octahedron, angles 80 to 98°]", "Pb": "6 Br (2 at 2.89 and 4 at 2.94 Å) [PbBr₆ octahedron, angles 75 to 105°]", "Ir": "6 Br (4 at 2.49 and 2 at 2.50 Å) [IrBr₆ octahedron]", "Br1": "2 Li at 2.72 Å and 1 Pb at 2.89 Å", "Br2": "1 Ir at 2.50 Å and 2 Li at 2.74 Å", "Br3": "1 Ir at 2.49 Å, 1 Li at 2.74 Å and 1 Pb at 2.94 Å"}, "shortest_distances_of_other_pairs_Å": {"Li–Pb": 3.85, "Li–Ir": 3.87, "Li–Li": 4.0}, "lowest_mixture_of_other_formulas": [{"formula": "IrBr3", "space_group": "C2/m", "share_of_atoms": 0.333, "formation_energy_eV_per_atom": -0.386, "structure_is_from": "the Materials Project"}, {"formula": "LiBr", "space_group": "Fm-3m", "share_of_atoms": 0.333, "formation_energy_eV_per_atom": -1.736, "structure_is_from": "the Materials Project"}, {"formula": "PbBr2", "space_group": "Pnma", "share_of_atoms": 0.25, "formation_energy_eV_per_atom": -1.055, "structure_is_from": "the Materials Project"}, {"formula": "Br2", "share_of_atoms": 0.083}], "energy_above_that_mixture_meV_per_atom": 40}, "notes_on_the_results": {"notes": ["Through its 6 Br, Li shares edges with 2 Li, 2 Pb and 2 Ir. Through its 6 Br, Pb shares edges with 4 Li and 2 Ir. Through its 6 Br, Ir shares edges with 4 Li and 2 Pb.", "The strongest bonds, judged by their lengths, form layers, and the shortest contact between those is Br–Br at 3.61 Å.", "Started from a learned potential's guess instead, DFT relaxes the crystal into another form, which isn't clearly lower.", "No lower state came from starting with parallel or opposed spins.", "Its Fermi level lies about 0.3 eV below a gap of about 1.5 eV, with 1 hole between them for every 12 atoms.", "In our runs, under 1% of the halogen-rich crystals that began from a measured structure were metals without moments. So the real crystal may distort, split its valences or take moments, and have a gap, though HSE06 seldom opened one in such a metal's own structure."]}, "run_times": {"relaxation_and_ground_state": ["The learned potential PET-MAD, first guess at the structure, which DFT may not use (12 atoms): 12 s on 4 vCPUs (Intel Xeon).", "Our DFT code, r²SCAN+rVV10 single point, 11 runs (12 atoms): from 11 s (90 k-points, light settings) to 22 s (96 k-points, light settings) on 4 vCPUs, summing to 3.3 min.", "Our DFT code, r²SCAN+rVV10 single point, 17 runs (spin-polarised, light settings): from 7 s (12 atoms, 90 k-points) to 19 s (24 atoms, 48 k-points) on 16 vCPUs, summing to 3.6 min.", "Our DFT code, r²SCAN+rVV10 relaxation, 10 runs: from 10 s (12 atoms, 48 k-points, 5 steps) to 2.1 min (12 atoms, 120 k-points, spin-polarised, 10 steps) on 16 vCPUs (Intel Xeon), summing to 6.7 min.", "Our DFT code, r²SCAN+rVV10 single point with band energies (12 atoms, 144 k-points, bands at 232 k-points): 14 s on 16 vCPUs (Intel Xeon).", "Our DFT code, r²SCAN+rVV10 single point with density of states (12 atoms, 60 k-points, 480-point k-mesh for the density of states): 23 s on 16 vCPUs (Intel Xeon).", "Our DFT code, r²SCAN+rVV10+SOC single point with density of states (12 atoms, 60 k-points, 480-point k-mesh for the density of states): 36 s on 16 vCPUs (Intel Xeon).", "Together these used 3.3 vCPU-hours."]}}